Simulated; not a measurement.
{"step": "CH3N(C)CH3* + O* → CH3N(C)CH2* + OH*", "face": "W(110)", "about": "Part of a network of reactions for the thermal atomic layer deposition of W on itself. The slab was cut from the crystal at rev-vdW-DF2's lattice (a = 3.172 Å), and is 6.7 Å thick, with its lowest 50% of atoms held. In rev-vdW-DF2's tests of this slab with Cl, CO and an adatom, a finer k-mesh than the energies' moved an energy of adsorption by up to 0.04 eV (2.1%), a wider cell (where the site was the same) by 0.010 eV (0.5%), and more held layers by 0.02 eV (0.8%), where the percentages are of those energies' mean size.", "method": "Plane-wave PAW DFT in our DFT code. rev-vdW-DF2 made the structures and vibrations, from starts that learned potentials proposed, and r²SCAN+rVV10, optB88-vdW and RPBE are single points on those structures. optB88-vdW is close kin to rev-vdW-DF2, so their agreement shows little, and RPBE has no dispersion, so it binds large fragments too weakly. A star marks what is adsorbed. Each fragment is alone in its cell on a clean face, where a film that grows is crowded and rough. Energies are electronic, with no zero-point energy unless they say so. The slab is W64, with its lowest 32 atoms held, in a cell of 1.14 nm² by 25 Å, with a dipole correction. Its k-mesh is 3×3 for structures and 3×3 for energies, which are extrapolated from a Gaussian smearing of 0.2 eV. Each energy had a search for lower electronic states. rev-vdW-DF2's also tested for a magnet, and the other methods have spin only where it found one. Wavenumbers are with the slab held still, so by the reduced mass the stretch of a bond to one of its atoms is too low, by up to about half where that atom is much the lighter. Reactants and products are each at their lowest found, and apart, from runs that aren't among those timed here. Atoms count as bonded within 1.22 times the sum of their covalent radii plus 0.1 Å, and hollows of different stacking aren't told apart.", "search": "The learned potential PET-MAD began 18 scans and 40 guesses with the bonds half made, and refined the lowest, which it also tried at 24 other places. Another learned potential climbed from 32 copies of the lowest tops. DFT tried 2 of the lowest paths, and a lower one may exist. Moves between sites and conformers are taken to be faster than the step. One calculator jumped between all these structures, which is the likely cause of any warning on its trajectory's energy.", "known_errors": ["Against 15 barriers of small molecules on Ru, Rh, Ir and NiAl, derived from measurements (three are those of functionals that match molecular beams, one of them RPBE), the mean absolute error was 0.41 eV (46% of the mean size) in rev-vdW-DF2, 0.50 (55%) in r²SCAN+rVV10, 0.35 (39%) in optB88-vdW and 0.16 (18%) in RPBE. On average rev-vdW-DF2 put the 7 from the gas 0.56 eV (77%) too low, the 5 splittings on the surface 0.29 eV (31%) too low and the 3 recombinations 0.28 eV (22%) too high. In rev-vdW-DF2, 29 differences between them of over 0.2 eV (0.87 on average) were 58% off, and 86% had the right sign. So rev-vdW-DF2 missed our pass mark (0.2 eV and 25%, with differences under 50% off and 85% right in sign). RPBE met it. Trends between faces are barely tested. No measured case had a halogen, a precursor or a large ligand, or was on Mo or a silicide.", "A random 162 steps were searched again on PET-MAD alone, about three times as hard and from another seed. In rev-vdW-DF2 its top was over 0.1 eV lower (about 14% of a typical barrier) in 24, and that much higher in 11. Only 10 of the lower ones were converged saddles that lead to the products, and those were at most 0.5 eV lower.", "As a test of the program alone, VASP made r²SCAN+rVV10 single points on the same structures for 1099 steps of smaller fragments without spin. Its barriers differed from our DFT code's by a mean 0.004 eV (0.6% of their mean size), and by at most 0.03."], "outcome": "The top is a saddle that was converged on DFT's forces, with a negative curvature along its mode. DFT relaxations from its two sides gave the structures before and after it. Those could stop at 0.05 eV/Å, so either may be a shelf and no true minimum.", "top_above_the_reactants_eV": {"rev-vdW-DF2": 1.4, "r²SCAN+rVV10": 1.46, "optB88-vdW": 1.49, "RPBE": 1.54, "range": "0.14 eV, 10% of their mean size (0.09 eV without RPBE)"}, "reaction_energy_eV": {"rev-vdW-DF2": 0.92, "r²SCAN+rVV10": 0.96, "optB88-vdW": 0.95, "RPBE": 1.03, "range": "0.11 eV, 11% of their mean size (0.04 eV without RPBE)", "signs": "agree"}, "rates": {"about": "By transition-state theory, at kT/h over the highest in free energy of the top and the two sides, with no tunnelling, diffusion or count of equivalent paths. Where two fragments meet, a constant is per site, and is to be multiplied by both coverages. The adsorbate's atoms vibrate harmonically on a rigid slab, with imaginary modes and those under 50 cm⁻¹ raised to that, which understates the entropy of what is loosely bound.", "°C": [200, 300, 400], "forward": {"rev-vdW-DF2_zero_point_change_to_the_top_eV": -0.13, "rev-vdW-DF2_prefactor_over_the_top_at_300_°C_per_s": "1.7e+12", "log10_rate_constant_per_s": {"rev-vdW-DF2": [-1.3, 1.1, 2.8], "r²SCAN+rVV10": [-1.9, 0.6, 2.3], "optB88-vdW": [-2.2, 0.3, 2.1], "RPBE": [-2.8, -0.2, 1.7], "range": [1.5, 1.3, 1.1], "range_without_RPBE": [0.9, 0.8, 0.7]}}, "backward": {"rev-vdW-DF2_zero_point_change_to_the_top_eV": -0.11, "rev-vdW-DF2_prefactor_over_the_top_at_300_°C_per_s": "3.7e+12", "log10_rate_constant_per_s": {"rev-vdW-DF2": [8.6, 9.3, 9.8], "r²SCAN+rVV10": [8.4, 9.1, 9.7], "optB88-vdW": [8.0, 8.8, 9.4], "RPBE": [8.3, 9.0, 9.6], "range": [0.6, 0.5, 0.4], "range_without_RPBE": [0.6, 0.5, 0.4]}}}, "in_rev-vdW-DF2": {"apart": {"CH3N(C)CH3*": "C to 3 W; N to 1 W", "O*": "O to 3 W", "CH3N(C)CH2*": "C to 3 W; N to 1 W; C to 1 W", "OH*": "O to 3 W"}, "along_the_path": {"before": {"eV_against_the_top_on_the_structures_mesh": -1.33, "parting_C3–H4_Å": 1.1, "forming_H4–O11_Å": 2.38, "bonded": "C to 3 W; N to 1 W; O to 3 W"}, "top": {"eV_against_the_top_on_the_structures_mesh": 0.0, "parting_C3–H4_Å": 1.5, "forming_H4–O11_Å": 1.2, "bonded": "C to 3 W; N to 1 W; C to 1 W; H to 1 W; O to 3 W"}, "after": {"eV_against_the_top_on_the_structures_mesh": -0.37, "parting_C3–H4_Å": 2.46, "forming_H4–O11_Å": 0.98, "bonded": "C to 3 W; N to 1 W; C to 1 W; O to 2 W"}}, "at_the_top": {"bonds_to_the_slab_Å": {"C1–W(s)": [2.07, 2.09, 2.22], "N2–W(s)": [2.26], "C3–W(s)": [2.44], "H4–W(s)": [2.02], "O11–W(s)": [2.08, 2.11, 2.33]}, "own_bonds_Å": {"C1–N2": 1.42, "N2–C3": 1.48, "N2–C7": 1.48, "H4–O11": 1.2}, "bader_charge_e": -1.96, "bader_charges_e": {"C1": -0.57, "N2": -1.04, "C3": -0.07, "C7": 0.3, "O11": -1.15}, "work_function_eV": {"clean": 5.02, "with_it": 4.3}, "d_band_centre_of_the_bonded_atoms_when_clean_eV": 0.0, "largest_move_of_a_slab_atom_Å": 0.14, "wavenumbers_cm-1": "1186i 133 166 196 234 290 322 339 358 376 483 522 571 594 679 849 1003 1028 1086 1106 1137 1185 1242 1376 1399 1428 1433 1584 2825 2923 3001 3010 3043", "structure_Å": "C1 0.00 0.00 1.34; N2 -1.14 -0.24 2.15; C3 -1.98 0.96 2.43; H4 -1.94 2.35 1.89; H5 -2.95 0.63 2.81; H6 -1.48 1.53 3.25; C7 -1.01 -1.16 3.29; H8 -2.01 -1.52 3.58; H9 -0.39 -2.01 2.99; H10 -0.54 -0.63 4.14; O11 -2.04 3.45 1.40; W(s) -1.51 -1.00 0.05; W(s) 0.39 1.55 0.02; W(s) 1.29 -1.07 0.09; W(s) -2.50 1.56 0.12; W(s) -3.40 4.21 0.03; W(s) -0.56 4.11 0.06"}}, "run_times": ["a search for a fragment's poses with the learned potential PET-MAD (74 atoms): 236 s on 16 vCPUs (AMD EPYC).", "a search for a step's saddles with the learned potential PET-MAD (75 atoms): 527 s on 16 vCPUs (Intel Xeon).", "rev-vdW-DF2 search for a saddle and its ends in our DFT code, with the learned potential PET-MAD choosing the steps (75 atoms): 1,920 s on 16 vCPUs (AMD EPYC).", "rev-vdW-DF2 relaxation of a slab in our DFT code (64 atoms): 78 s on 16 vCPUs (Intel Xeon).", "rev-vdW-DF2 single point on a slab in our DFT code, with a search for lower electronic states, 3 runs (64 to 75 atoms): 122 to 600 s each on 16 vCPUs (AMD EPYC, Intel Xeon).", "r²SCAN+rVV10 single point on a slab in our DFT code, with a search for lower electronic states, 2 runs (64 to 75 atoms): 151 to 428 s each on 16 vCPUs (AMD EPYC, Intel Xeon).", "optB88-vdW single point on a slab in our DFT code, with a search for lower electronic states, 2 runs (64 to 75 atoms): 45 to 58 s each on 16 vCPUs (AMD EPYC).", "RPBE single point on a slab in our DFT code, with a search for lower electronic states, 2 runs (64 to 75 atoms): 29 to 41 s each on 16 vCPUs (AMD EPYC).", "searches for saddles and their ends with a learned potential, and not DFT (75 atoms): 14 s on one shared H100.", "rev-vdW-DF2 force constants of an adsorbate by finite differences in our DFT code, 2 runs (75 atoms): 803 to 1,807 s each on 16 vCPUs (AMD EPYC)."]}